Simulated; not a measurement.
{"formula": "Ni2RhIr3", "space_group": "C2/c", "property": "orbital make-up of the electronic states", "method": {"name": "r²SCAN, with Löwdin's projections of the states", "program": "our DFT code", "known_error": "In our tests on 61 crystals, our DFT code and VASP agreed within 0.05 eV on a centre and 1 point on a share nine times in ten, but another choice of orbitals often changes a share by 10 to 60% of itself, and typically moves a centre by 0.1 eV, or by 0.3 for an early metal's d and 0.7 for a metal's p."}, "notes": ["Our DFT code projects the states on free atoms' orbitals, made orthogonal by Löwdin's method, and our own script averages over energy, so counts and shares are approximate.", "A shell's centre is the mean energy of the middle 80% of its filled states, over all its element's atoms, and its marks are the means around their 10% and 90% points. Its count includes its share of the bonds, so a formally empty shell has one too.", "Energies are from the Fermi level, and states are counted down to −12 eV. A shell may have gaps between its marks, so its centre is a mean and needn't be a level. Weight in a distant band can pull a mark far out, and the centre too.", "Densities of states are of both spins, and are converged to about 5%, except beside narrow peaks and in dips. Those at the Fermi level are averaged over about 0.1 eV, so beside a steep edge they take in its tail.", "The rest of the states lies in shells that aren't named, such as most elements' outer s, or in no orbital, as between the atoms. Most metals' empty p shells aren't projected on, so their neighbours' counts and shares take in part of that weight.", "These states are calculated without spin–orbit coupling, which would split Ir 5d."], "caution": "The crystal's structure or ground state is in some doubt; see the notes after the results.", "values": {"filled_shells": {"Ni 3d": {"electrons_per_atom": 8.8, "centre_eV": -1.98, "lower_mark_eV": -4.2, "upper_mark_eV": -0.6}, "Rh 4d": {"electrons_per_atom": 8.2, "centre_eV": -3.29, "lower_mark_eV": -6.1, "upper_mark_eV": -0.7}, "Ir 5d": {"electrons_per_atom": 7.9, "centre_eV": -3.89, "lower_mark_eV": -6.5, "upper_mark_eV": -0.9}}, "states_at_the_fermi_level_per_eV_per_atom": 1.08, "mean_states_per_eV_per_atom_in_ranges_from_the_fermi_level": {"−1.5 to 0 eV": 1.42, "−0.3 to 0 eV": 1.15, "0 to 0.3 eV": 1.11, "0 to 1.5 eV": 0.9}, "shares_at_the_fermi_level_percent": {"Ir 5d": 43, "Ni 3d": 36, "Rh 4d": 17, "the rest": 5}, "states_at_the_fermi_level_per_eV_per_atom_of_its_element": {"Ni 3d": 1.18, "Rh 4d": 1.07, "Ir 5d": 0.92}}, "structure": {"cell": {"a": 12.927, "b": 5.25, "c": 4.599, "beta": 90.38}, "sites": [["Ni", "8f", 0.1685, 0.1233, 0.0844], ["Rh", "4e", 0, 0.8754, 0.25], ["Ir", "4e", 0, 0.3709, 0.25], ["Ir", "8f", 0.1692, 0.3768, 0.5826]], "relaxed_in": "r²SCAN", "starting_structure": "a calculated one from the Alexandria database"}, "ground_state": {"method": "r²SCAN", "program": "our DFT code", "energy_above_hull_meV_per_atom": 37, "magnetic_order": "ferromagnetic", "kind_of_order_is_decided_in_this_method": false}, "notes_on_the_results": {"notes": ["Within 1.5 eV of the Fermi level the density of states, per eV and atom and averaged over about 0.1 eV, is highest (1.81) at −1.45 eV. Within 1.5 eV of the Fermi level it is lowest (0.33) at the upper end of that range.", "The remaining notes are on the crystal's structure and ground state.", "The magnetic order is undecided, since the lowest states are too close to rank with confidence. DFT often gives a metal weak moments that the real one lacks, so this one's may not be real."]}, "run_times": {"this_property": ["Our DFT code, r²SCAN single point with density of states, 3 runs (12 atoms, 14×14×14 k-mesh for the density of states, spin-polarised): from 2.7 min to 5.2 min (both of those: 392 k-points) on 16 vCPUs, summing to 11 min."]}}